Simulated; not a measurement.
{"formula": "MnSb2O6", "space_group": "P-31m", "property": "lattice thermal conductivity", "of": {"temperature_K": 300}, "method": {"name": "the phonons' Boltzmann equation with three-phonon, four-phonon and isotope scattering but none by spins, and wave-like tunnelling between branches, on forces from r²SCAN+U", "program": "The DFT code, phono3py 4.13 and FourPhonon 1.3, with our own scripts for the force constants", "known_error": "In our test of r²SCAN near 300 K on 44 crystals that are bonded in three dimensions, it lay typically 13% above single crystals' measured values and 50% above polycrystals', and one in ten was off by a factor of 2. None of those was a metal or a magnet, or held hydrogen."}, "notes": ["The crystal is taken as perfectly ordered, and any mixing of its elements on one kind of site, as in a solid solution, would usually lower the conductivity, and greatly if their masses differ widely.", "The conductivity is a mean over directions, for the perfect lattice as it is at 0 K, whether or not that survives to this temperature.", "The force constants were fitted to the forces in 52 randomly displaced supercells, with Born charges found by perturbation theory with PBEsol+U, on the crystal as relaxed in that, with a U of 3.9 eV on Mn.", "The forces are those of the antiferromagnetic state that was calculated, at 0 K. Heat that the spins carry is left out, and so is their scattering of phonons. That scattering would lower the lattice's part, above all where the spins are disordered. In our test at 300 K, MnF₂, MnO and MnTe, and NiO and Fe₂O₃ with a U, came out at 0.7 to 1.4 times their measured conductivities, but Cr₂O₃ at 3.4 times.", "The strongest bonds set the cubic forces' share, which says little of a loosely held atom.", "The carriers' medians are weighted by the heat that each mode carries, and that of the free path needn't be the product of the other two. These medians follow whichever modes still carry the heat, so more scattering can raise them.", "The carriers' speed along a direction is only its part that way, and the figures that name no direction are of the mean.", "Branches are counted from the lowest at each wavevector.", "The phonons' mesh has 1,331 wavevectors, and a listed mode's share of the heat is that of all its equivalent wavevectors together. The modes nearest Γ also stand for the longer waves that the mesh misses, so their shares, and those of the lowest frequencies, depend on the mesh.", "Tunnelling between branches is in the conductivity, and is left out of the shares of the heat and of the medians.", "The grains' walls are taken to scatter every phonon. The values by axis within one grain have the bulk crystal's tunnelling.", "The heat capacity and the diffusivity too are the vibrations' alone.", "Wavevectors q are in the reciprocal axes of the conventional cell.", "The values leave out spin–orbit coupling.", "The remaining notes are on the crystal's structure and ground state.", "A real form can lie above another if it is made at high pressure or temperature. DFT can also misrank two forms, as r²SCAN puts rutile above anatase, and hcp Co above bcc.", "In our tests on oxides of divalent Mn or Ni, the gap in r²SCAN with a U was mostly too narrow, by up to 1.8 eV.", "r²SCAN+U can choose the wrong magnetic order, or give one to a crystal that really has none."], "caution": "The crystal's structure or ground state is in some doubt; see the notes after the results.", "values": {"conductivity_W_per_m_K": 10, "conductivity_by_axis_W_per_m_K": {"a": 13, "b": 13, "c": 6.1}, "isotopically_pure_conductivity_W_per_m_K": 10, "conductivity_in_100_nm_grains_W_per_m_K": 6.6, "conductivity_by_axis_within_one_100_nm_grain_W_per_m_K": {"a": 7.9, "b": 7.9, "c": 4.0}, "frequency_below_which_heat_is_carried_in_100_nm_grains_cm-1": {"50%": 96, "90%": 313}, "percent_of_heat_by_the_lowest_three_branches_in_100_nm_grains": 68, "lattice_thermal_diffusivity_mm2_per_s": 4.2, "isochoric_heat_capacity_MJ_per_m3_K": 2.5, "heat_carriers": {"median_free_path_nm": 45, "median_speed_km_per_s": 3.0, "median_lifetime_ps": 12, "percent_of_heat_capacity_that_carries_half_the_heat": 1.3}, "heat_carriers_along_the_best_direction": {"median_speed_km_per_s": 2.7, "median_lifetime_ps": 12, "percent_of_heat_capacity_that_carries_half_the_heat": 0.71}, "heat_carriers_along_the_worst_direction": {"median_speed_km_per_s": 1.9, "median_lifetime_ps": 12, "percent_of_heat_capacity_that_carries_half_the_heat": 0.71}, "frequency_below_which_heat_is_carried_cm-1": {"50%": 83, "90%": 244}, "percent_of_heat_by_frequency_cm-1": {"0 to 50": 27, "50 to 100": 38, "100 to 150": 16, "150 to 200": 5, "200 to 250": 4, "250 to 300": 3, "300 to 350": 3, "over 350": 4}, "percent_of_heat_by_branch": {"1": 15, "2": 30, "3": 34, "4": 3, "5": 1, "6": 0, "7 to 27": 18}, "modes_that_carry_the_most_heat": [{"branch": 3, "at": "q = (1/11, 0, 0)", "equivalent_wavevectors": 6, "frequency_cm-1": 47, "speed_km_per_s": 6.9, "lifetime_ps": 53, "percent_of_heat": 7.3}, {"branch": 2, "at": "q = (1/11, 0, 0)", "equivalent_wavevectors": 6, "frequency_cm-1": 24, "speed_km_per_s": 3.5, "lifetime_ps": 120, "percent_of_heat": 4.2}, {"branch": 3, "at": "q = (1/11, 0, 1/11)", "equivalent_wavevectors": 12, "frequency_cm-1": 54, "speed_km_per_s": 6.1, "lifetime_ps": 20, "percent_of_heat": 3.7}, {"branch": 2, "at": "q = (1/11, 0, 1/11)", "equivalent_wavevectors": 12, "frequency_cm-1": 30, "speed_km_per_s": 3.1, "lifetime_ps": 50, "percent_of_heat": 2.4}, {"branch": 3, "at": "q = (0, 0, 1/11)", "equivalent_wavevectors": 2, "frequency_cm-1": 31, "speed_km_per_s": 4.7, "lifetime_ps": 100, "percent_of_heat": 2.3}, {"branch": 3, "at": "q = (2/11, 0, 1/11)", "equivalent_wavevectors": 12, "frequency_cm-1": 95, "speed_km_per_s": 6.2, "lifetime_ps": 13, "percent_of_heat": 2.0}, {"branch": 3, "at": "q = (1/11, 1/11, 0)", "equivalent_wavevectors": 6, "frequency_cm-1": 80, "speed_km_per_s": 6.7, "lifetime_ps": 17, "percent_of_heat": 1.7}, {"branch": 2, "at": "q = (2/11, −1/11, 1/11)", "equivalent_wavevectors": 6, "frequency_cm-1": 45, "speed_km_per_s": 3.2, "lifetime_ps": 77, "percent_of_heat": 1.7}], "heat_capacity_weighted_anharmonic_linewidth_percent_of_frequency": 1.2, "cubic_forces_at_classical_thermal_displacements_percent_of_harmonic": 13, "four_phonon_percent_of_heat_carrying_phonons_scattering": 5, "tunnelling_percent_of_conductivity": 2}, "structure": {"cell": {"a": 5.219, "c": 4.66}, "sites": [["Mn", "1a", 0, 0, 0], ["Sb", "2d", "1/3", "2/3", 0.5], ["O", "6k", 0.3576, 0, 0.2698]], "relaxed_in": "r²SCAN+U (U = 1.7 eV on Mn)", "starting_structure": "a measured one from the Crystallography Open Database"}, "ground_state": {"method": "r²SCAN+U", "program": "dft", "energy_above_hull_meV_per_atom": 27, "magnetic_order": "antiferromagnetic"}, "notes_on_the_results": {"notes": ["The conductivity would be 6% higher without four-phonon scattering, and 2% higher in the relaxation-time approximation.", "Our own correction for the longest sound waves, which phono3py's mesh samples poorly, gives 10% of the conductivity.", "Tunnelling isn't calculated again for the mean values without four-phonon scattering, with one isotope of each element and in grains, but is held at 0.21 W/(m K).", "By the fitted force constants, the lowest optical mode at Γ is 127 cm⁻¹, moving the atoms mostly along c, with 94% of its kinetic energy on Sb; and the lowest mode of the waves that double the cell, at A, is 69 cm⁻¹, moving the atoms mostly perpendicular to c, with 74% of its kinetic energy on Sb and 26% on O.", "A separate calculation of its harmonic spectrum, by frozen waves, found no imaginary mode at its own wavevectors.", "The remaining notes are on the crystal's structure and ground state.", "The crystal lies 27 meV per atom above another structure of this formula, a measured one (COD 1530956) in space group P321.", "In rougher runs, whose k-points may differ, another magnetic order has nearly the lowest one's energy, and a gap in r²SCAN+U that is about 0.3 eV narrower."]}, "run_times": {"this_property": ["Drawing of randomly displaced supercells: 1 s on 4 vCPUs (Intel Xeon).", "r²SCAN+U single point, 56 runs (spin-polarised): from 13 s (54 atoms, 6 k-points) to 48 s (90 atoms, 2×2×2 k-mesh) on 16 vCPUs (AMD EPYC), summing to 23 min.", "PBEsol+U single point, 2 runs (18 atoms, spin-polarised): 5 s (48 k-points) and 15 s (196 k-points) on 4 vCPUs (AMD EPYC).", "PBEsol+U relaxation (18 atoms, 48 k-points, spin-polarised, 6 steps): 15 s on 4 vCPUs (AMD EPYC).", "PBEsol+U single point with band energies (18 atoms, 196 k-points, bands at 51 k-points, spin-polarised): 9 s on 16 vCPUs (AMD EPYC).", "PBEsol+U single point with band energies (18 atoms, 196 k-points, bands at 3 k-points, spin-polarised): 14 s on 4 vCPUs (AMD EPYC).", "PBEsol+U DFPT permittivity and Born charges with their ground state (18 atoms, 75 k-points, 144-point k-mesh for the field's response in a reduced basis, spin-polarised): 1.8 min on 16 vCPUs (AMD EPYC).", "phono3py and FourPhonon, phonon Boltzmann transport with three-phonon scattering and randomly sampled four-phonon processes, after a fit of force constants to given forces (9 atoms, 1,331 three-phonon q-points): 3.7 min on 16 vCPUs (Intel Xeon).", "Together these used 7.8 vCPU-hours."]}}